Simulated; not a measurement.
{"material": "amorphous Si₆₉Zr₁₅Y₉B₇ oxide", "family": "silicate glasses and oxynitrides", "design": {"base": "Si", "second": "B", "second_percent": 7, "third": "Y", "third_percent": 9, "fourth": "Zr", "fourth_percent": 15, "nitrogen": 0}, "nominal_atomic_percent": {"B": 2.4, "O": 65.75, "Si": 23.63, "Y": 3.08, "Zr": 5.14}, "method": "One cell of this glass, which learned potentials quenched from the melt and DFT then relaxed. One cell's values scatter about the glass's. Springs kept the hot anions from pairing. So fast a quench leaves more disorder than a real glass has, and the composition may really crystallise or unmix. VASP then calculated the cells in r²SCAN+rVV10 at one k-point, without spin. A cell counts as relaxed if no force is over 0.15 eV/Å. A learned potential proposes how the ions follow a strain or a field, and directions in which it slides are pinned. That can leave one cell's modulus a fifth too high. The moduli are Voigt's averages, an upper bound. Neighbours are counted within 1.32 times the cation's usual distance to its three nearest anions, and their means are over the cations. The mean bond length averages each kind of bond's median. The formation energy is from the elements' crystals and molecules, whose runs had their own cutoff and k-meshes, with no correction. The electrons' responses are plain r²SCAN's. The spectrum is of independent electrons on a finer mesh, with the empty bands raised by HSE06's shift. Tauc's line is fitted where α is 30,000 to 200,000 per cm, and no gap is given where it ends well below the cells' lowest transitions. The index is at 633 nm, from ε∞ in a finite field, with that spectrum's dispersion.", "check_against_measurements": {"summary": "Against measurements on dense films and bulk glasses of oxides and oxynitrides, this method's mean error, and its root-mean-square error in a change, were: density 1% low and 5% (45 cases); Young's modulus 18% low and 21% (29 cases); index 1% high and 3% (34 cases); dielectric constant κ 3% low and 37% (76 cases); Tauc gap 13% low and 23% (31 cases, and 1 with no value). Over amorphous materials of all sorts, they were 1% high and 2% for 50 bond lengths, and 1% high and 13% for 53 coordination numbers. No formation energy or thermal conductivity was compared.", "properties": {"density": {"bar": "met", "least_change_taken_as_resolved": "12%"}, "Young's modulus": {"bar": "missed, with an error in a change of 21% (23% among films), against a bar of 11% and 64% for predicting no change", "least_change_taken_as_resolved": "26%"}, "refractive index": {"bar": "missed, with an error in a change of 4.1% among films, against a bar of 3.5% and 19% for predicting no change", "least_change_taken_as_resolved": "7%"}, "dielectric constant κ": {"bar": "missed, with an error in a change of 37% (45% among films), against a bar of 15% and 90% for predicting no change", "least_change_taken_as_resolved": "45%"}, "Tauc gap": {"bar": "missed, with an error in a change of 23%, against a bar of 9% and 39% for predicting no change", "least_change_taken_as_resolved": "26%"}, "mean bond length": {"bar": "missed, with an error in a change of 2.7% among films, against a bar of 2% and 22% for predicting no change", "least_change_taken_as_resolved": "4%"}, "mean coordination number": {"bar": "missed, with an error in a change of 13% (15% among films), against a bar of 10% and 69% for predicting no change", "least_change_taken_as_resolved": "17%"}}}, "atoms_in_the_cell": {"B": 2, "O": 66, "Si": 24, "Y": 2, "Zr": 6}, "density_g_per_cm3": 2.982, "youngs_modulus_gpa": 72.091, "mean_coordination": 4.353, "mean_bond_length_angstrom": 1.776, "formation_energy_ev_per_atom": -3.079, "static_dielectric_constant": 6.473, "refractive_index": 1.634, "tauc_gap_ev": 5.702, "bulk_modulus_gpa": 42.306, "shear_modulus_gpa": 29.643, "electronic_dielectric_constant": 2.625, "hse06_gap_between_levels_at_gamma_ev": 5.272, "failures": [], "structure_from_the_learned_potential": {"cubic_cell_side_angstrom": 11.157, "positions_angstrom": {"B": [[6.321, 5.828, 3.173], [3.12, 1.771, 6.145]], "O": [[0.127, 9.327, 8.203], [2.032, 0.13, 9.237], [6.103, 9.079, 7.59], [7.509, 5.981, 2.462], [7.543, 10.942, 8.584], [9.797, 6.16, 3.861], [5.472, 0.622, 7.216], [7.264, 1.164, 3.422], [10.745, 8.684, 2.234], [4.044, 9.693, 9.763], [2.076, 1.313, 6.903], [4.005, 1.019, 10.635], [7.262, 6.775, 8.27], [3.95, 2.839, 6.449], [4.364, 0.245, 2.761], [1.622, 1.676, 0.766], [6.848, 4.099, 8.537], [11.147, 1.577, 8.567], [2.105, 4.199, 0.787], [9.986, 0.186, 6.579], [9.912, 6.438, 1.223], [8.524, 8.374, 3.627], [6.559, 10.811, 0.168], [2.107, 7.899, 9.378], [1.215, 4.828, 7.461], [3.81, 6.119, 0.788], [3.283, 1.111, 4.967], [4.467, 3.645, 11.052], [3.43, 8.861, 7.363], [7.292, 3.963, 0.162], [11.077, 10.934, 0.966], [2.862, 5.17, 9.638], [3.579, 8.025, 2.512], [7.364, 10.546, 5.837], [11.077, 8.193, 10.755], [9.455, 1.76, 1.449], [3.354, 6.682, 5.864], [7.248, 8.748, 9.923], [4.285, 8.904, 4.861], [7.942, 1.937, 6.787], [9.703, 2.216, 4.09], [6.18, 4.232, 6.097], [2.885, 5.531, 3.224], [7.779, 6.55, 5.44], [4.869, 7.431, 9.138], [0.451, 3.173, 2.529], [10.022, 10.409, 4.226], [2.279, 2.776, 9.027], [1.391, 6.966, 1.472], [9.579, 4.85, 7.4], [8.723, 10.393, 1.911], [10.905, 6.857, 8.495], [9.003, 11.03, 10.531], [5.813, 4.573, 3.321], [0.197, 4.497, 9.564], [2.408, 10.344, 0.513], [5.775, 1.858, 1.208], [8.708, 2.574, 9.524], [5.548, 6.813, 3.745], [1.76, 0.219, 2.915], [9.97, 8.017, 5.818], [1.664, 8.913, 5.544], [6.104, 2.164, 9.689], [5.968, 9.232, 2.795], [9.204, 4.102, 2.346], [2.993, 2.558, 2.822]], "Si": [[9.006, 7.294, 4.757], [3.572, 8.401, 8.887], [9.136, 5.746, 2.448], [1.571, 1.441, 8.438], [3.148, 8.275, 5.874], [3.372, 4.814, 11.131], [9.553, 9.447, 3.009], [11.11, 7.564, 1.101], [10.911, 5.287, 8.165], [3.14, 10.875, 10.324], [6.364, 7.983, 8.763], [1.834, 2.959, 1.739], [5.058, 2.149, 10.957], [3.13, 1.004, 3.393], [7.5, 10.325, 10.155], [0.49, 8.105, 9.215], [7.344, 3.322, 9.886], [1.429, 0.163, 1.328], [9.559, 0.224, 0.888], [6.53, 10.572, 7.197], [4.857, 8.311, 3.47], [1.711, 4.278, 8.94], [10.087, 2.749, 2.654], [2.876, 6.629, 2.067]], "Y": [[7.067, 3.238, 2.174], [4.107, 4.989, 4.887]], "Zr": [[8.631, 0.76, 5.059], [7.672, 5.354, 7.024], [11.079, 9.572, 6.202], [9.263, 1.15, 8.279], [6.216, 11.087, 2.181], [5.919, 2.622, 7.275]]}}, "structure_relaxed_by_dft": {"cubic_cell_side_angstrom": 11.132, "positions_angstrom": {"B": [[6.293, 5.823, 3.181], [3.099, 1.746, 6.138]], "O": [[0.117, 9.324, 8.185], [2.059, 0.094, 9.221], [6.091, 9.039, 7.564], [7.48, 5.97, 2.462], [7.501, 10.915, 8.555], [9.78, 6.166, 3.835], [5.432, 0.611, 7.194], [7.234, 1.172, 3.433], [10.713, 8.68, 2.23], [4.074, 9.647, 9.762], [2.05, 1.273, 6.886], [4.009, 1.006, 10.633], [7.282, 6.752, 8.235], [3.918, 2.818, 6.461], [4.344, 0.215, 2.741], [1.613, 1.664, 0.744], [6.835, 4.1, 8.525], [11.128, 1.542, 8.593], [2.103, 4.192, 0.765], [9.948, 0.208, 6.577], [9.873, 6.446, 1.198], [8.492, 8.374, 3.63], [6.53, 10.796, 0.16], [2.106, 7.884, 9.366], [1.236, 4.799, 7.43], [3.805, 6.117, 0.791], [3.273, 1.107, 4.95], [4.473, 3.639, 11.027], [3.422, 8.863, 7.359], [7.283, 3.965, 0.179], [11.045, 10.902, 0.936], [2.878, 5.154, 9.597], [3.558, 8.023, 2.521], [7.341, 10.526, 5.81], [11.041, 8.197, 10.723], [9.431, 1.763, 1.442], [3.342, 6.686, 5.863], [7.226, 8.716, 9.904], [4.288, 8.911, 4.863], [7.904, 1.939, 6.786], [9.661, 2.248, 4.081], [6.151, 4.207, 6.086], [2.87, 5.519, 3.217], [7.757, 6.518, 5.413], [4.863, 7.378, 9.101], [0.464, 3.161, 2.524], [9.999, 10.413, 4.212], [2.288, 2.745, 9.007], [1.38, 6.958, 1.461], [9.581, 4.822, 7.356], [8.686, 10.38, 1.9], [10.905, 6.837, 8.461], [8.967, 11.01, 10.49], [5.786, 4.563, 3.334], [0.207, 4.479, 9.537], [2.41, 10.299, 0.525], [5.774, 1.858, 1.226], [8.714, 2.589, 9.505], [5.523, 6.807, 3.751], [1.733, 0.222, 2.908], [9.953, 8.005, 5.81], [1.661, 8.911, 5.523], [6.112, 2.154, 9.679], [5.971, 9.203, 2.784], [9.194, 4.112, 2.317], [3.002, 2.541, 2.79]], "Si": [[8.985, 7.284, 4.748], [3.575, 8.369, 8.873], [9.107, 5.75, 2.425], [1.575, 1.404, 8.433], [3.144, 8.282, 5.869], [3.378, 4.812, 11.099], [9.521, 9.443, 3.007], [11.078, 7.565, 1.09], [10.908, 5.267, 8.13], [3.161, 10.827, 10.318], [6.358, 7.941, 8.735], [1.838, 2.948, 1.716], [5.06, 2.141, 10.947], [3.121, 0.989, 3.377], [7.462, 10.298, 10.121], [0.49, 8.096, 9.189], [7.345, 3.33, 9.874], [1.42, 0.153, 1.316], [9.53, 0.231, 0.875], [6.497, 10.537, 7.167], [4.846, 8.303, 3.471], [1.724, 4.25, 8.915], [10.068, 2.76, 2.639], [2.861, 6.626, 2.064]], "Y": [[7.055, 3.24, 2.2], [4.07, 4.976, 4.895]], "Zr": [[8.598, 0.798, 5.068], [7.668, 5.315, 6.994], [11.053, 9.577, 6.181], [9.247, 1.13, 8.297], [6.211, 11.059, 2.18], [5.885, 2.606, 7.281]]}}, "run_times": ["melt and quench on the learned potential PET-MAD-S 1.6 (with VASP's single points, to correct its pressure), 6 runs (100 to 102 atoms): 5,758 to 8,012 s each on 4 vCPUs (AMD EPYC).", "r²SCAN+rVV10 relaxation in VASP, 6 runs (100 to 102 atoms): 337 to 1,349 s each on 16 vCPUs (AMD EPYC, Intel Xeon).", "r²SCAN response to a field in VASP, 4 runs (100 to 102 atoms): 1,146 to 2,161 s each on 16 vCPUs (AMD EPYC, Intel Xeon).", "r²SCAN+rVV10 force constants in VASP, 4 runs (100 to 102 atoms): 416 to 965 s each on 16 vCPUs (AMD EPYC, Intel Xeon).", "r²SCAN+rVV10 elastic constants in VASP, 6 runs (100 to 102 atoms): 692 to 1,207 s each on 16 vCPUs (AMD EPYC, Intel Xeon).", "HSE06 levels in VASP, 4 runs (100 to 102 atoms): 198 to 308 s each on 16 vCPUs (AMD EPYC, Intel Xeon).", "r²SCAN optical spectrum in VASP, 4 runs (100 to 102 atoms): 542 to 830 s each on 16 vCPUs (AMD EPYC, Intel Xeon).", "r²SCAN response to a field in VASP (again, by damped steps, as the Born charges had missed their sum rule), 2 runs (100 to 102 atoms): 1,642 to 3,893 s each on 16 vCPUs (AMD EPYC)."]}